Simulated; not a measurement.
{"formula": "SnO", "space_group": "P4/nmm", "property": "a dopant's or impurity's charge states, levels and formation energy", "of": {"defect": "interstitial Ar"}, "series": ["Guests between the atoms in SnO (P4/nmm)", "Ar between the atoms in different crystals"], "results": {"r²SCAN+rVV10": {"method": {"name": "r²SCAN+rVV10 supercell at one k-point, searched from several starting structures in PBEsol, with more supplied afterwards, corrected for its size, and set against HSE06's band edges, with the energies of the states that are stable or nearly so from a larger supercell of 100 atoms at four k-points", "program": "VASP 6.6.1 for the supercells and the alignment of the band edges, and our DFT code for the host's permittivities, gap in HSE06 and competing phases, with our own scripts for the search, the relaxations and the size correction", "known_error": "As it's run here, against 10 measured levels of interstitials (all in Si or Ge), this method was 0.08 eV off on average, or 7% of the gap (18% at worst), where guessing mid-gap is 27% off. Any that it didn't find in the gap (2) count as at its edge. That passed our mark. For impurities of all sorts it missed our pass mark in Ge, since it lacked over a fifth of the levels and it often mistook the change from one guest to another: 29 levels were 24% of the gap off on average, and mostly too high. The tests of the method as it's run here weren't blind: the calculation, and our rules for which values count, were refined after results on those cases had been seen, though nothing was fitted to them. Formation energies were checked only for 8 interstitial 3d metals in Si, and were 0.43 eV (16%) from measured ones on average, and mostly too low.", "formation_energies": "They are VASP's, all lowered by 0.05 eV, which is our DFT code's difference from it on single points at a charge of 0, each with its own elements. That is because VASP's PAW files here are lighter."}, "values": {"host_band_gap_in_HSE06_eV": 0.27, "stable_charges": [0], "transition_levels": [], "formation_energy_with_fermi_level_at_valence_band_top_eV": {"0": 4.34}, "formation_energy_with_fermi_level_in_mid_gap_eV": 4.34, "growth_for_these_energies": {"favours_the_defect": "most", "chemical_potentials_from_elements_at_0_K_eV": {"Ar": 0.0}, "in_equilibrium_with": ["elemental Ar"]}}, "bader_charges": {"method": "Bader's partition of r²SCAN+rVV10's density in our DFT code, on VASP's structures and spins, in units of e. They are usually much smaller than formal charges.", "by_the_cell's_charge": {"0": {"guest": -0.12, "nearest_neighbours": [{"element": "Sn", "count": 6, "mean_charge": 1.35, "in_the_perfect_crystal": 1.33}, {"element": "O", "count": 4, "mean_charge": -1.32, "in_the_perfect_crystal": -1.33}]}}}, "second_code": {"method": "Our DFT code repeated the stable states in r²SCAN+rVV10 as single points on VASP's structures and spins, with its own PAW files and its own energies of the elements. It then searched each for a lower electronic state, with the spin free and the atoms held. The structures, the band edges, any change in a larger supercell and any hydrogen-like estimate are taken from the first calculation, so those aren't checked.", "formation_energy_from_the_elements_in_mid_gap": {"VASP_eV": 4.4, "dft_eV": 4.34, "difference_as_percent": -1.2}, "search_by_charge": {"0": "It found no state more than 0.05 eV lower."}}}, "HSE06": {"method": {"name": "HSE06 supercell at one k-point, with the atoms relaxed from where r²SCAN+rVV10 left them after a search in PBEsol, and from the structures that were supplied afterwards, and corrected for its size, with r²SCAN+rVV10's changes of energy in a larger supercell of 100 atoms at four k-points", "program": "Our DFT code, after the semilocal runs in VASP 6.6.1, with our own scripts for the search, the relaxations and the size correction", "known_error": "As it's run here, against 9 measured levels of interstitials (all in Si or Ge), this method was 0.13 eV off on average, or 12% of the gap (28% at worst), where guessing mid-gap is 26% off. Any that it didn't find in the gap (2) count as at its edge. That missed our pass mark, since it lacked over a fifth of the levels. It gave no value for 1 more. For impurities of all sorts it missed our pass mark in Ge, since it lacked over a fifth of the levels and it often mistook the change from one guest to another: 30 levels were 24% of the gap off on average, and mostly too high. The tests of the method as it's run here weren't blind: the calculation, and our rules for which values count, were refined after results on those cases had been seen, though nothing was fitted to them."}, "values": {"host_band_gap_eV": 0.33, "stable_charges": [0], "transition_levels": []}}, "DD-RSH-CAM": {"method": {"name": "DD-RSH-CAM supercell at one k-point, with the atoms relaxed from where r²SCAN+rVV10 left them after a search in PBEsol, and from the structures that were supplied afterwards, and corrected for its size, with r²SCAN+rVV10's changes of energy in a larger supercell of 100 atoms at four k-points", "program": "Our DFT code, after the semilocal runs in VASP 6.6.1, with our own scripts for the search, the relaxations and the size correction", "known_error": "As it's run here, against 9 measured levels of interstitials (all in Si or Ge), this method was 0.23 eV off on average, or 20% of the gap (54% at worst), and mostly too high, where guessing mid-gap is 26% off. Any that it didn't find in the gap (2) count as at its edge. That missed our pass mark, since it lacked over a fifth of the levels. It gave no value for 1 more. For impurities of all sorts it missed our pass mark in Ge, since it lacked over a fifth of the levels and it often mistook the change from one guest to another: 30 levels were 23% of the gap off on average, and mostly too high. The tests of the method as it's run here weren't blind: the calculation, and our rules for which values count, were refined after results on those cases had been seen, though nothing was fitted to them."}, "values": {"host_band_gap_eV": 0.56, "stable_charges": [0], "transition_levels": []}}}, "agreement": "The functionals r²SCAN+rVV10, HSE06 and DD-RSH-CAM agree that this defect stays neutral, with no donor or acceptor level. These results aren't independent: they share the structures that were supplied, the hybrids otherwise start from r²SCAN+rVV10's structures and spins, or from each other's, and try no other charge, and r²SCAN+rVV10 takes HSE06's band edges.", "formation_energy_from_the_elements_in_mid_gap": {"about": "The guest comes from its element at 0 K, and any atom that it replaces returns to its own, so no compound limits their chemical potentials. The Fermi level is in the middle of HSE06's gap, and each method has its own lowest charge there. The elements have r²SCAN's structures and magnetic orders in each method, but for weak moments and moves worth under 0.05 eV, and any change that r²SCAN found in a larger supercell is added in each. Unless it's noted otherwise, the r²SCAN and rev-vdW-DF2 values are VASP's, shifted by our DFT code's difference from it on single points in r²SCAN. The HSE06 value comes from the same code and supercells as its levels, with no dispersion forces. The rev-vdW-DF2 value comes from single points in VASP on r²SCAN's structures and spins, at each charge within 0.5 eV of the lowest in r²SCAN. HSE06's and rev-vdW-DF2's formation energies haven't been checked against measurements.", "r²SCAN+rVV10": {"program": "VASP, shifted towards our DFT code", "charge": 0, "energy_eV": 4.34}, "HSE06": {"program": "our DFT code", "charge": 0, "energy_eV": 4.81, "by_charge_with_fermi_level_at_valence_band_top_eV": {"0": 4.81}}, "rev-vdW-DF2": {"program": "VASP, shifted towards our DFT code", "charge": 0, "energy_eV": 4.25}, "agreement": {"on_the_sign": "they agree", "spread_eV": 0.56, "spread_as_percent_of_the_mean_size": 13}}, "explaining_quantities": {"about": "These are for the first supercell, and the charges that came out stable, except those whose energy is only an estimate. Each functional relaxes from the last one's structure, and stops once it's predicted to gain under 8 meV more (16 in r²SCAN, after its first step), so distances may be a few hundredths of an Å off its own minimum, or still the last one's. One k-point can split bonds that should be equal, by as much as 6% for a soft centre in a narrow gap, and so a splitting of that size doesn't show a real distortion. A guest's move off its site may be false too. Orbitals are Kohn–Sham ones at the supercell's one k-point, which misses the band edges, and count from that functional's own valence-band top with no correction for the cell's charge, so they aren't transition levels. The nearest atoms needn't all be bonded.", "host_band_edges_on_r²SCAN+rVV10's_structure_with_the_mean_potentials_aligned": {"r²SCAN+rVV10": {"valence_band_top_eV": 0.0, "conduction_band_bottom_eV": 0.03}, "HSE06": {"valence_band_top_eV": -0.16, "conduction_band_bottom_eV": 0.11}}, "host_static_permittivity_in_r²SCAN_principal_values": [12.6, 22.2, 22.2], "r²SCAN+rVV10": {"moments_and_shares": "within VASP's atomic spheres", "by_charge": {"0": {"nearest_atoms_Å": {"O": [2.64, 2.65, 2.67, 2.69], "Sn": [2.76, 2.86, 2.87, 2.88, 2.89, 2.93]}, "largest_move_of_a_host_atom_Å": 0.76, "the_cell's_moment_μB": 0, "highest_filled_orbital": {"eV": -0.3, "percent_on_the_guest": 0}, "lowest_empty_orbital": {"eV": 1.13, "percent_on_the_guest": 1}}}}, "HSE06": {"moments_and_shares": "Hirshfeld's and Voronoi's, in our DFT code", "by_charge": {"0": {"nearest_atoms_Å": {"O": [2.65, 2.66, 2.68, 2.7], "Sn": [2.74, 2.86, 2.88, 2.88, 2.89, 2.94]}, "largest_move_of_a_host_atom_Å": 0.74, "the_cell's_moment_μB": 0, "highest_filled_orbital": {"eV": -0.36, "percent_on_the_guest": 1}, "lowest_empty_orbital": {"eV": 1.51, "percent_on_the_guest": 1}}}}, "DD-RSH-CAM": {"moments_and_shares": "Hirshfeld's and Voronoi's, in our DFT code", "by_charge": {"0": {"nearest_atoms_Å": {"O": [2.64, 2.65, 2.67, 2.69], "Sn": [2.78, 2.85, 2.85, 2.87, 2.88, 2.94]}, "largest_move_of_a_host_atom_Å": 0.73, "the_cell's_moment_μB": 0, "highest_filled_orbital": {"eV": -0.34, "percent_on_the_guest": 1}, "lowest_empty_orbital": {"eV": 1.76, "percent_on_the_guest": 1}}}}}, "structure": {"host": {"relaxed_in": "r²SCAN+rVV10", "relaxed_by": "our DFT code", "origin_choice": 2, "cell": {"a": 3.795, "c": 4.767}, "sites": [["Sn", "2c", 0.25, 0.25, 0.2403], ["O", "2a", 0.75, 0.25, 0]], "starting_structure": "a measured one from the Crystallography Open Database"}, "defect_in_r²SCAN+rVV10": {"supercell_vectors_Å": [[7.589, -3.795, 4.767], [3.795, 7.589, -4.767], [-3.795, 7.589, 4.767]], "the_16_nearest_atoms_from_the_guest_by_charge_Å": {"0": [["O", -0.06, 1.94, -1.8], ["O", 1.96, -0.03, -1.79], ["O", -0.03, -2.01, -1.75], ["O", -2.02, -0.06, -1.78], ["Sn", -0.13, -0.16, 2.75], ["Sn", 1.98, 1.95, -0.66], ["Sn", -2.03, 1.94, -0.63], ["Sn", 1.97, -2.02, -0.6], ["Sn", -0.05, -0.06, -2.89], ["Sn", -2.03, -2.03, -0.59], ["O", 1.9, -0.06, 3.59], ["O", -0.08, 1.83, 3.63], ["Sn", -0.03, 3.5, 2.08], ["Sn", 3.56, 0.0, 2.05], ["Sn", 0.04, -3.64, 2.07], ["O", -2.09, -0.13, 3.68]]}}}, "notes": {"on all the methods": ["Charges from +2 to −2 were calculated, in a supercell of 48 atoms whose images lie 9.7 Å apart. There, at one mean-value k-point, away from Γ, VASP relaxed 20 defect structures with PBEsol, and then, with r²SCAN+rVV10, the best at each charge that the defect held. A relaxation stops, often at its first step in the second functional, once it is predicted to gain under 4 meV more in the first or 8 meV in the second (16 after its first step), and that gain is counted. One that runs out of steps may have up to 50 meV left. The size correction (after Kumagai and Oba) uses a static permittivity of 13 to 22 by axis. That permittivity may not be converged. Of the structures in PBEsol, 12 began from random places, at a charge of 0, and one of these came to no usable end. Where PBEsol left other forms near the best there, the lowest few were relaxed in r²SCAN+rVV10 too. That stage, with its finds carried to nearby charges, lowered the first supercell's own state by 0.07 eV at 0. Since the first supercell's size can decide between close structures, three more of them, at a charge of 0, were relaxed in r²SCAN+rVV10 in a larger one too. No clearly lower state came of that. After all that, one more structure was supplied, since other runs of ours suggested a lower state or a further stable charge. At 0 there was one that we had reached by relaxations, at this charge or others, from a structure that a separate search of ours by DFT had found for the same defect in another supercell. That one was relaxed in r²SCAN+rVV10 in the first supercell and, if it was sound there, in the larger one, which decides. That lowered r²SCAN+rVV10's own state by 0.10 eV at 0. Each form that we had reached so was also tried in PBEsol at any nearby charge where it seemed promising, and only the best were supplied.", "But for what was supplied, only its likeliest places and some random ones were calculated, so a lower one may have been missed.", "A guest that takes a host atom's site, and leaves that atom between the others, can count as this defect too, but the search often misses such forms. The values aren't compared with those of the two as separate defects, which may cost less.", "Only the nearest neighbours are listed, so longer bonds may be left out.", "Every value leaves out spin–orbit coupling.", "The host was relaxed with its symmetry kept. On a coarser k-mesh that both codes took, VASP's gap with the supercell's PAW files differs from our DFT code's in HSE06 by +0.017 eV (+6.2%), and in DD-RSH-CAM by +0.030 eV (+8.4%).", "DD-RSH-CAM's share of exact exchange comes from the electronic permittivity in r²SCAN, and wasn't made self-consistent. Fitted to the screening in the random-phase approximation on r²SCAN's bands, its inverse range is 1.30 Å⁻¹.", "The search can still miss a lower structure. In 91 settled defects of a random sample, twelve further random starting structures at each charge that they held lowered the least energy at some Fermi level by over 0.1 eV in 11, in r²SCAN's first supercell. The median of those falls was 0.4 eV (17% of the gap), and the largest 1.9 eV. Counting unstable charges too, 27 of 424 states fell by over 0.1 eV. This record's values include no such further random structures.", "At a charge of 0, the stage with random starts replaced the search's earlier state, for a gain of under 0.5 eV. That earlier state may not have gone on to any larger supercell or hybrid, where it could be the lower. ", "To scale any error here, 0.1 eV is 37% of this crystal's gap in HSE06. The tests and other runs of ours that the methods' notes cite mostly used earlier builds of the programs."], "on r²SCAN+rVV10": ["Aligned by the mean electrostatic potential, HSE06's valence-band top lies 0.16 eV below r²SCAN+rVV10's, and its conduction-band bottom 0.08 eV above r²SCAN+rVV10's, whose gap is 0.03 eV with the supercell's settings. Since its bands meet or nearly do, r²SCAN+rVV10's edges needn't be the same states as HSE06's, so whatever rests on them is rough. Unless it is said below, a deep level stays put while those edges move, so its depth changes by that edge's shift.", "With r²SCAN+rVV10, VASP also relaxed the states that are stable or nearly so in a larger supercell, of 100 atoms whose images lie 12.3 Å apart, and corrected them likewise. That changed their energies by −0.08 eV at 0. In that cell they and the perfect crystal were last relaxed with four k-points in place of one, which by itself changed their energies by up to 0.04 eV. The results include those changes, while the structures are the first cell's. Any other charge takes the change of the nearest one that was repeated. Counting from the valence-band top, the first cell alone gave no level in the gap.", "The defect is neutral at every Fermi level, with no level in the gap.", "At a charge of 0, it has 4 O at 2.64 to 2.69 Å and 6 Sn at 2.76 to 2.93 Å, and one Sn atom has moved 0.8 Å away from it.", "The supercell's shape and volume were held, and the strain around this Ar reaches its images, so the formation energies may be too high or too low.", "The chemical potentials rest on energies at 0 K in r²SCAN+rVV10, by our DFT code, of the elements, the host and any competing phases, each relaxed within its symmetry and searched for lower magnetic states in small cells. Those phases were picked from lists of known and predicted crystals by earlier calculations and learned potentials' estimates, so one may have been missed. Unmeasured cells that seem to be only the host with a little of the guest weren't counted."], "on HSE06": ["Our DFT code then relaxed the perfect cell and two of the defect's structures in HSE06, on the same lattice but without dispersion forces. The perfect cell's atoms moved by up to 0.02 Å, which gained 0.05 eV, and the defect's structures were given the same moves beforehand. The valence-band top and the gap of 0.33 eV are HSE06's by our DFT code for the crystal's own cell, whose atoms were relaxed likewise, but on a k-mesh and with its symmetry kept. That widened the gap by 0.06 eV.", "At each structure's end our DFT code searched for a lower electronic state, with the net spin free. The atoms were held in that search, so it can miss a state that is lower only once they have moved. For the states that count it found none more than 0.03 eV lower.", "Last, this hybrid relaxed the defect straight from each supplied structure. At 0 that gave the state that counts, whose gain on relaxing is from there.", "With r²SCAN+rVV10, VASP also relaxed the states that are stable or nearly so in a larger supercell, of 100 atoms whose images lie 12.3 Å apart, and corrected them likewise. That changed their energies by −0.08 eV at 0. In that cell they and the perfect crystal were last relaxed with four k-points in place of one, which by itself changed their energies by up to 0.04 eV. HSE06 wasn't run in that cell, and its energies at those charges are given the same changes. Any other charge takes the change of the nearest one that was repeated.", "The defect is neutral at every Fermi level, with no level found in the gap. No positive state was found to be stable in the gap. No negative state was found to be stable in the gap.", "Counting from the valence-band top, the study from r²SCAN+rVV10's energies, in HSE06's gap of 0.27 eV on r²SCAN's structure, has no level in the gap.", "At a charge of 0, it has 4 O at 2.65 to 2.70 Å and 6 Sn at 2.74 to 2.94 Å, and one Sn atom has moved 0.7 Å away from it.", "The defect's own relaxation in HSE06 gained 0.01 eV at 0."], "on DD-RSH-CAM": ["Our DFT code then relaxed the perfect cell and two of the defect's structures in DD-RSH-CAM, on the same lattice but without dispersion forces. The perfect cell's atoms moved by up to 0.03 Å, which gained 0.26 eV, and the defect's structures were given the same moves beforehand. The valence-band top and the gap of 0.56 eV are DD-RSH-CAM's by our DFT code for the crystal's own cell, whose atoms were relaxed likewise, but on a k-mesh and with its symmetry kept. That widened the gap by 0.20 eV. DD-RSH-CAM's share of exact exchange falls from 100% at short range to 13% at long range, which is the inverse of the crystal's electronic permittivity, and is half way between at 0.4 Å.", "At each structure's end our DFT code searched for a lower electronic state, with the net spin free. The atoms were held in that search, so it can miss a state that is lower only once they have moved. For the states that count it found none more than 0.03 eV lower.", "Last, this hybrid relaxed the defect straight from each supplied structure. At 0 that gave the state that counts, whose gain on relaxing is from there.", "With r²SCAN+rVV10, VASP also relaxed the states that are stable or nearly so in a larger supercell, of 100 atoms whose images lie 12.3 Å apart, and corrected them likewise. That changed their energies by −0.08 eV at 0. In that cell they and the perfect crystal were last relaxed with four k-points in place of one, which by itself changed their energies by up to 0.04 eV. DD-RSH-CAM wasn't run in that cell, and its energies at those charges are given the same changes. Any other charge takes the change of the nearest one that was repeated.", "The defect is neutral at every Fermi level, with no level found in the gap. No positive state was found to be stable in the gap. No negative state was found to be stable in the gap.", "Counting from the valence-band top, the study from r²SCAN+rVV10's energies, in HSE06's gap of 0.3 eV, has no level in the gap.", "At a charge of 0, it has 4 O at 2.64 to 2.69 Å and 6 Sn at 2.78 to 2.94 Å, and one Sn atom has moved 0.7 Å away from it.", "The defect's own relaxation in DD-RSH-CAM gained 0.02 eV at 0.", "In our tests on oxides of Zn, Cd or main-group metals, DD-RSH-CAM's gap was usually wider than the measured one, in nine of them by 0.7 eV on average. So this gap may be too wide, and levels may lie nearer one edge or both than is given."]}, "run_times": ["HSE06 single point, with a search for lower states, in our DFT code (48 atoms): 163 s on 8 vCPUs (AMD EPYC).", "HSE06 relaxation, with a search for lower states, in our DFT code, 2 runs (48 to 49 atoms): 127 to 366 s each on 8 vCPUs (AMD EPYC, Intel Xeon).", "HSE06 band edges of the host in our DFT code (4 atoms): 5 s on 16 vCPUs (AMD EPYC).", "HSE06 relaxation of the host's own cell in our DFT code (4 atoms): 30 s on 8 vCPUs (Intel Xeon).", "HSE06 band edges of the host in our DFT code (4 atoms): 15 s on 8 vCPUs (AMD EPYC).", "DD-RSH-CAM single point, with a search for lower states, in our DFT code (48 atoms): 249 s on 8 vCPUs (AMD EPYC).", "DD-RSH-CAM relaxation, with a search for lower states, in our DFT code, 2 runs (48 to 49 atoms): 233 to 486 s each on 8 vCPUs (AMD EPYC).", "DD-RSH-CAM band edges of the host in our DFT code (4 atoms): 12 s on 16 vCPUs (AMD EPYC).", "DD-RSH-CAM relaxation of the host's own cell in our DFT code (4 atoms): 20 s on 8 vCPUs (AMD EPYC).", "DD-RSH-CAM band edges of the host in our DFT code (4 atoms): 45 s on 8 vCPUs (Intel Xeon).", "HSE06 relaxation, with a search for lower states, in our DFT code (49 atoms): 17 s on one H100.", "DD-RSH-CAM relaxation, with a search for lower states, in our DFT code (49 atoms): 23 s on one H100.", "HSE06 single point of a reference in our DFT code (1 atoms): 6 s on 8 vCPUs (AMD EPYC).", "r²SCAN+rVV10 single point, with a search for lower states, in our DFT code, 2 runs (48 to 49 atoms): 29 to 39 s each on 8 vCPUs (AMD EPYC, AMD EPYC 9755).", "r²SCAN+rVV10 single point of a reference in our DFT code (1 atoms): 6 s on 8 vCPUs (AMD EPYC)."]}